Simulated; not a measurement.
{"material": "Ho on AlGaN₂(10-10)", "family": "contacts to nitride semiconductors", "design": {"semiconductor": "AlGaN2", "face": "(10-10)", "contact": "Ho"}, "name": "Ho on AlGaN₂(10-10)", "semiconductor": "AlGaN2", "semiconductor_face": "(10-10)", "contact": "Ho", "contact_structure": "hcp", "contact_space_group": "P6_3/mmc", "spin": "none, so any magnetic order is left out", "terminating_element": null, "segregated_element": null, "method": "Periodic cells of alternating semiconductor and contact, each with two interfaces and its own orientation of the contact, which takes the strain. The learned potential PET-MAD chose each cell's endings and arrangement. Our DFT code then relaxed all but the semiconductor's middle in r²SCAN (PAW, 480 eV). That build's own runs of the bulk crystals set its energies and levels against tables of the crystals' lattices, energies of formation and HSE06 band edges. Those tables and the comparison with measurements were made beforehand, with older builds of our DFT code. A barrier joins r²SCAN's Fermi level to the bulk's HSE06 band edges through the electrostatic potential in that middle, with spin–orbit coupling in the valence edge. It is the named face's, and the interface energy is the mean of that face's and the opposite one's. The interface energy is against the bulk semiconductor and the strained contact, whose strain energy is r²SCAN's, at the chemical potentials given, which are in the middle of any range that is left free, and against the pure element for any added atoms. What any stress in that crystal adds to their difference is taken out. The comparison with measurements doesn't test that strain energy. The interface energy with no reservoir has each cell at the potentials that favour it least, of those that the two crystals allow with the difference between the two mixed elements held as given. A relaxation has settled once its forces are under 0.12 eV/Å and the next step promises under 0.03 eV, or once they are under 0.35 eV/Å and two steps have gained under 0.03 eV.", "check_against_measurements": {"summary": "This method failed its comparison with measurements on such contacts. Against published electron barriers of 13 contacts on GaN and AlN, it was 1.16 eV off (root mean square), though studies of n-type and p-type layers differ by more than that among themselves. Within one study, the difference between two contacts was 1.00 eV off, which is worse than the 0.42 eV of predicting none. AlGaN₂, BN, most compounds and interface energies are unchecked. That comparison came before the search was made to favour stoichiometric faces, and a rerun of most of its cases was still worse than predicting none. The calculated gaps of GaN and AlN are 3.15 and 5.61 eV, against a measured 3.43 (Liu et al., MRS Proceedings) and 6.02 (Physical Review B 82, 075208, 2010). So these values are this method's, and aren't known to be a real contact's.", "properties": {}}, "notes": ["this face is nonpolar, but the ordered crystal's two sides differ, so the barrier is one side's, and is rough, as the potential's slope in the semiconductor's middle is followed in a straight line to the face", "the 4f electrons of Ho are held in the core, as for a trivalent atom", "every interface is clean and at 0 K; the search lets the outer 3 to 4 Å of each crystal mix, which for a reactive metal can take up most or all of the contact, as that may be only 11 Å thick", "the search is short and can miss the lowest arrangement, and the barriers have no image lowering or band bending", "the k-mesh is shifted to leave out the zone's centre, so states at a band's very edge aren't sampled; a negative barrier means that the Fermi level lies in the band, and its size is rough", "VASP supplied the band edges' small steps from the k-mesh to the true extrema, and the spin–orbit shift", "the learned potential was given Y in place of Ho", "the two mixed elements' chemical potentials differ as the energies of formation of AlN and GaN do, or as nearly as the contact allows", "in choosing the cells, any more or less N than a stoichiometric face has was priced at whichever end of the semiconductor's range of chemical potentials favours it least", "AlGaN₂ is an ordered crystal, which stands for the alloy with equal parts"], "caution": "Some of these results are doubtful; see the notes after them.", "electron_barrier_eV": 1.53, "hole_barrier_eV": 2.65, "hse06_band_gap_eV": 4.18, "interface_energy_J_per_m2": -3.05, "interface_energy_with_no_reservoir_J_per_m2": -2.4, "values_are": "means over the cells", "cells_without_a_result": 0, "barrier_standard_error_eV": 0.27, "barrier_standard_error_is": "from the 0.27 eV by which such a contact's cells usually scatter", "chemical_potentials_against_the_elements_eV": {"Al": -2.6, "Ga": -0.65, "N": -0.65, "Ho": 0.0}, "cells": [{"contact_face": "(0001)", "contact_strains_percent": [0.7, -5.8], "area_angstrom2": 32.1, "formula": "Al16Ga18Ho19N38", "electron_barrier_eV": 1.53, "hole_barrier_eV": 2.65, "interface_energy_J_per_m2": -3.05, "rough_electron_barrier_at_the_opposite_face_eV": 1.44, "k_mesh": [6, 6, 1], "largest_force_eV_per_angstrom": 0.116, "relaxation_settled": true, "thickest_mixed_layer_angstrom": 3.7, "contact_atoms": 19, "contact_atoms_over_3.6_angstrom_from_the_semiconductors": 6, "structure_from_the_learned_potential": {"lattice_angstrom": [[3.145, 5.098, 0.0], [-3.145, 5.098, 0.0], [2.116, 1.086, 42.044]], "species": ["Ho", "Ho", "Ho", "Ga", "Ho", "Ho", "N", "Ga", "Ho", "N", "Ho", "N", "N", "N", "Al", "Al", "Ga", "N", "N", "Ga", "N", "Al", "Al", "N", "N", "N", "Ga", "Ga", "Al", "N", "Al", "N", "Ga", "N", "Ga", "N", "Al", "N", "Al", "N", "Ga", "N", "Ga", "N", "Al", "N", "Al", "N", "Ga", "N", "Ga", "N", "Al", "N", "Al", "N", "Ga", "N", "Ga", "N", "Al", "N", "Al", "N", "Ga", "N", "Ga", "N", "N", "Al", "Al", "N", "Ga", "N", "Ga", "N", "Ho", "Ho", "Ho", "N", "N", "N", "Ho", "Ho", "Ho", "Ho", "Ho", "Ho", "Ho", "Ho", "Ho"], "cartesian_positions_angstrom": [[-0.77, 8.266, -19.508], [-0.676, 4.87, -19.471], [-0.731, 1.558, -19.268], [0.603, 3.419, -17.056], [-2.71, 4.48, -16.519], [0.112, 6.362, -16.187], [0.415, 8.126, -14.923], [-1.618, 5.535, -14.08], [1.732, 3.762, -13.528], [0.096, 5.442, -13.204], [1.529, 7.251, -13.134], [-0.094, 0.444, -13.115], [0.006, 8.268, -11.478], [-0.014, 3.156, -11.459], [-0.035, 5.044, -11.344], [0.04, 10.18, -11.295], [-1.578, 7.617, -10.505], [1.563, 5.678, -10.46], [-1.559, 5.653, -10.423], [1.577, 7.662, -10.367], [1.574, 3.195, -8.673], [1.569, 5.09, -8.625], [-1.568, 5.114, -8.596], [-1.575, 3.221, -8.601], [-0.006, 0.579, -7.723], [0.006, 5.677, -7.716], [0.012, 2.542, -7.714], [-0.013, 7.64, -7.712], [0.003, 5.105, -5.891], [0.002, 3.211, -5.912], [-0.002, 0.008, -5.893], [-0.003, 8.31, -5.911], [-1.573, 2.55, -4.994], [1.573, 5.681, -4.994], [1.573, 2.55, -4.994], [-1.573, 5.681, -4.994], [1.573, 5.109, -3.178], [1.573, 3.217, -3.178], [-1.573, 5.109, -3.178], [-1.573, 3.217, -3.178], [0.0, 2.55, -2.27], [0.0, 0.584, -2.27], [0.0, 7.647, -2.27], [0.0, 5.681, -2.27], [0.0, 0.012, -0.454], [0.0, 8.314, -0.454], [0.0, 5.109, -0.454], [0.0, 3.217, -0.454], [1.573, 2.55, 0.454], [-1.573, 5.681, 0.454], [-1.573, 2.55, 0.454], [1.573, 5.681, 0.454], [-1.573, 5.109, 2.27], [-1.573, 3.217, 2.27], [1.573, 5.109, 2.27], [1.573, 3.217, 2.27], [0.0, 7.647, 3.178], [0.0, 5.681, 3.178], [0.0, 2.55, 3.178], [0.0, 0.584, 3.178], [0.0, 5.109, 4.994], [0.0, 3.217, 4.994], [0.0, 0.012, 4.994], [0.0, 8.314, 4.994], [-1.575, 2.54, 5.866], [1.575, 5.669, 5.941], [1.574, 2.555, 5.889], [-1.575, 5.702, 5.902], [-1.587, 3.267, 7.653], [-1.571, 5.164, 7.697], [1.578, 5.055, 7.737], [1.574, 3.166, 7.757], [-0.074, 2.589, 8.624], [0.005, 5.615, 8.714], [0.062, 7.663, 8.662], [0.002, 0.534, 8.756], [-1.599, 4.289, 10.641], [1.525, 5.993, 10.651], [1.538, 2.565, 10.952], [-0.642, 5.945, 12.156], [2.504, 4.283, 12.155], [-0.632, 2.572, 12.228], [0.452, 7.675, 13.457], [0.381, 0.848, 13.482], [0.382, 4.292, 13.48], [-0.836, 2.587, 16.651], [-0.833, 5.986, 16.646], [2.314, 4.283, 16.642], [0.237, 7.672, 19.626], [0.265, 0.892, 19.619], [0.274, 4.264, 19.624]]}, "structure_relaxed_in_r2scan": {"lattice_angstrom": [[3.145, 5.098, 0.0], [-3.145, 5.098, 0.0], [2.244, 1.056, 41.587]], "species": ["Ho", "Ho", "Ho", "Ga", "Ho", "Ho", "N", "Ga", "Ho", "N", "Ho", "N", "N", "N", "Al", "Al", "Ga", "N", "N", "Ga", "N", "Al", "Al", "N", "N", "N", "Ga", "Ga", "Al", "N", "Al", "N", "Ga", "N", "Ga", "N", "Al", "N", "Al", "N", "Ga", "N", "Ga", "N", "Al", "N", "Al", "N", "Ga", "N", "Ga", "N", "Al", "N", "Al", "N", "Ga", "N", "Ga", "N", "Al", "N", "Al", "N", "Ga", "N", "Ga", "N", "N", "Al", "Al", "N", "Ga", "N", "Ga", "N", "Ho", "Ho", "Ho", "N", "N", "N", "Ho", "Ho", "Ho", "Ho", "Ho", "Ho", "Ho", "Ho", "Ho"], "cartesian_positions_angstrom": [[-0.798, 8.358, -19.424], [-0.71, 4.962, -19.414], [-0.761, 1.67, -19.135], [0.581, 3.509, -16.912], [-2.746, 4.519, -16.46], [0.053, 6.415, -16.219], [0.356, 8.108, -14.897], [-1.58, 5.544, -14.067], [1.72, 3.8, -13.588], [0.11, 5.465, -13.152], [1.501, 7.24, -13.174], [-0.093, 0.459, -13.125], [0.016, 8.272, -11.47], [-0.01, 3.155, -11.44], [-0.023, 5.039, -11.336], [0.041, 10.184, -11.319], [-1.568, 7.614, -10.526], [1.574, 5.677, -10.441], [-1.557, 5.654, -10.417], [1.583, 7.66, -10.389], [1.579, 3.194, -8.666], [1.575, 5.091, -8.633], [-1.567, 5.111, -8.609], [-1.572, 3.216, -8.601], [-0.001, 0.58, -7.714], [0.008, 5.676, -7.711], [0.016, 2.542, -7.726], [-0.01, 7.638, -7.722], [0.002, 5.104, -5.9], [0.003, 3.209, -5.906], [-0.001, 0.008, -5.901], [-0.002, 8.308, -5.904], [-1.573, 2.55, -4.994], [1.573, 5.681, -4.994], [1.573, 2.55, -4.994], [-1.573, 5.681, -4.994], [1.573, 5.109, -3.178], [1.573, 3.217, -3.178], [-1.573, 5.109, -3.178], [-1.573, 3.217, -3.178], [0.0, 2.55, -2.27], [0.0, 0.584, -2.27], [0.0, 7.647, -2.27], [0.0, 5.681, -2.27], [0.0, 0.012, -0.454], [0.0, 8.314, -0.454], [0.0, 5.109, -0.454], [0.0, 3.217, -0.454], [1.573, 2.55, 0.454], [-1.573, 5.681, 0.454], [-1.573, 2.55, 0.454], [1.573, 5.681, 0.454], [-1.573, 5.109, 2.27], [-1.573, 3.217, 2.27], [1.573, 5.109, 2.27], [1.573, 3.217, 2.27], [0.0, 7.647, 3.178], [0.0, 5.681, 3.178], [0.0, 2.55, 3.178], [0.0, 0.584, 3.178], [0.0, 5.109, 4.994], [0.0, 3.217, 4.994], [0.0, 0.012, 4.994], [0.0, 8.314, 4.994], [-1.576, 2.542, 5.891], [1.576, 5.672, 5.922], [1.573, 2.552, 5.907], [-1.575, 5.701, 5.889], [-1.601, 3.268, 7.65], [-1.577, 5.171, 7.712], [1.577, 5.058, 7.75], [1.567, 3.165, 7.74], [-0.088, 2.614, 8.664], [0.009, 5.621, 8.7], [0.047, 7.671, 8.687], [-0.004, 0.543, 8.754], [-1.613, 4.354, 10.65], [1.514, 6.051, 10.669], [1.505, 2.651, 10.971], [-0.692, 6.012, 12.124], [2.492, 4.366, 12.098], [-0.691, 2.626, 12.213], [0.405, 7.738, 13.449], [0.349, 0.918, 13.454], [0.36, 4.36, 13.447], [-0.78, 2.635, 16.566], [-0.775, 6.03, 16.545], [2.357, 4.325, 16.536], [0.314, 7.702, 19.384], [0.339, 0.92, 19.367], [0.37, 4.286, 19.385]]}}], "notes_on_the_results": {"notes": ["in cell 1 one or more of the contact's atoms have at least four N neighbours, as in their nitride, which the mixed layer's thickness can miss; the barrier is that of this reacted interface", "in cell 1 the two interfaces together hold much more N than the semiconductor's formula gives, as the search could add and remove atoms; a real contact with less N to draw on could have another barrier", "a thin film of so reactive a metal may not keep the strain whose energy is taken out of the interface energy, and that strain energy is worth about 0.1 J/m², or 4% of the interface energy", "in its cell the two crystals have mixed, so the interface isn't abrupt: the barrier there is that of the mixed layer found, and not of the contact's own crystal and face, and the interface energy includes the heat of that reaction, as far as this thin cell and short search let it go", "the search could add or remove atoms at the chemical potentials given, as if from a reservoir, and the interface energy includes what that gained; had the two crystals been their only source, with pure elements left over or the alloy's proportions shifted, the same cells would give −2.40 J/m², or less if those elements reacted in turn", "the bulk lattices, and any relaxation that isn't's, with its printed forces, are from older builds, which hold a lanthanide's 4f shell in the core by other PAW files: pslibrary's, with an added f projector"]}, "run_times": ["structure search with the learned potential PET-MAD (91 atoms): 384 s on 16 vCPUs (Intel Xeon).", "r²SCAN relaxation in our DFT code (91 atoms): 261 s on 16 vCPUs (AMD EPYC).", "r²SCAN single point of a contact's cell in our DFT code (91 atoms): 67 s on 16 vCPUs (AMD EPYC).", "r²SCAN single point of the bulk semiconductor in our DFT code (4 atoms): 4 s on 16 vCPUs (AMD EPYC).", "r²SCAN single points of the bulk references in our DFT code, 2 runs (2 to 4 atoms): 5 to 9 s each on 8 vCPUs (AMD EPYC, Intel Xeon).", "r²SCAN single points of the bulk references in our DFT code, 3 runs (1 to 4 atoms): 4 to 7 s each on 16 vCPUs (AMD EPYC).", "r²SCAN relaxation of the bulk contact, strained and unstrained, in our DFT code (2 atoms): 67 s on 4 vCPUs (Intel Xeon)."]}